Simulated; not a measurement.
{"formula": "FePS3", "space_group": "C2/m", "property": "a calculation that gave no result", "of": "the optical frequencies, with the atoms that move in each", "method": {"name": "lattice dynamics at Γ, starting from the crystal as relaxed in r²SCAN+D3", "program": "our DFT code", "in_general": "The harmonic frequencies at the zone centre of the primitive cell are calculated in the ground state's own method and magnetic order, for a metal or an insulator. They leave out the longitudinal shift, anharmonicity and the rest of the zone, so they can't show that a crystal is stable. Against 15 or more crystals' measurements, r²SCAN's and HSE06's highest frequency was typically 2 or 3% off, more if soft. Our DFT code gives the force constants, or VASP the forces on displaced atoms, from which our own scripts take them. The scripts impose the crystal's symmetry and the acoustic sum rule, and find the modes."}, "notes": ["Its times may leave out other runs that it had begun."], "structure": {"cell": {"a": 5.867, "b": 10.301, "c": 6.661, "beta": 107.27}, "sites": [["Fe", "4g", 0, 0.1762, 0], ["P", "4i", 0.4469, 0, 0.8284], ["S", "4i", 0.2398, 0, 0.2411], ["S", "8j", 0.2468, 0.3335, 0.2494]], "relaxed_in": "r²SCAN+D3", "starting_structure": "a measured one from the Crystallography Open Database"}, "notes_on_the_results": {"notes": ["The electrons, or their response, did not reach self-consistency."]}, "run_times": {"this_calculation": ["Our DFT code, r²SCAN+D3 finite-difference Γ-point phonons with their ground state, with its SCF unconverged, 2 runs (40 atoms, 60 k-points, spin-polarised): 14 to 51 min each on 16 vCPUs."]}}